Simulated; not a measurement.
{"formula": "La5Ru", "space_group": "C2/m", "property": "magnetic moments under pressure", "method": {"name": "r²SCAN, from cells of slightly less and more volume with the shape and atoms relaxed, at 0 K", "program": "dft", "known_error": "In our tests of r²SCAN on three strongly magnetic metals, the net moment's fall with pressure was within 12% of the measured one in two of them, but three times too small in YFe₂, and in 29 crystals whose d ln m/d ln V was 1 or more, another meta-GGA found no magnetic order in half, and typically differed by a factor of two in the rest."}, "caution": "The crystal's structure or ground state is in some doubt; see the notes after the results.", "values": {"log_moment_slope_with_log_volume": 6.55, "hydrostatic_bulk_modulus_GPa": 21.9}, "structure": {"cell": {"a": 12.439, "b": 3.901, "c": 8.547, "beta": 106.38}, "sites": [["La", "2a", 0, 0, 0], ["La", "4i", 0.3191, 0, 0.1799], ["La", "4i", 0.3856, 0, 0.611], ["Ru", "2c", 0, 0, 0.5]], "relaxed_in": "r²SCAN", "starting_structure": "a calculated one from the Alexandria database"}, "ground_state": {"method": "r²SCAN", "program": "dft", "energy_above_hull_meV_per_atom": 95, "magnetic_order": "antiferromagnetic"}, "notes_on_the_results": {"notes": ["With 2% less and more volume (steps of 0.02 in ln V), and the shape and atoms relaxed, in the same magnetic order, the pressure changes by +0.44 and −0.43 GPa, which is a bulk modulus of 21.9 GPa. Each 1% of volume changes a by 0.37%, b by 0.11% and c by 0.52%, and the angles too.", "The integral of the spin density's size, which is 0.31 μB per atom, changes by −14.37% when squeezed and by +11.82% when stretched, so d ln m/d ln V is 6.55.", "The remaining notes are on the crystal's structure and ground state.", "Only some starts reach its moments, and DFT often gives such a metal moments that the real one lacks, so this one's may not be real."]}, "run_times": {"this_property": ["r²SCAN relaxation in a fixed cell, 7 runs (6 atoms, 480 k-points, spin-polarised): from 2.1 min (1 step) to 5.7 min (4 steps) on 16 vCPUs (Intel Xeon), summing to 30 min."]}}